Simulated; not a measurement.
{"formula": "Te17Se12", "space_group": "P1", "property": "relaxed structure and formation energy", "method": {"name": "r²SCAN+rVV10", "program": "dft", "known_error": "On compounds with a large volume per atom in our tests, it missed measured formation enthalpies by 0.06 eV per atom and volumes by 1.7% on average. Its competing phases and elements may have used any of our builds. Put on one zero, their energies agreed within 0.13 meV per atom in nine of ten, but about one magnetic run in fifty ended in another state."}, "notes": ["The values with spin–orbit coupling rest on a further run, with no atom moved. All the others leave it out.", "The hull is built from a list of measured and predicted phases of these elements, in the same method. Most of those were relaxed by a learned potential and then loosely by DFT, which in a few left the potential's cell as it was.", "A label such as Te1 counts that element's sites, in the structure's order.", "The formation energy is relative to trigonal Te and trigonal Se.", "Our list of phases has no other structure of this formula, so none was compared.", "Without spin–orbit coupling, a narrow gap in r²SCAN+rVV10 of a compound of Sb, Te, Hg or Tl can be too wide as well as too narrow."], "caution": "Some of these results are doubtful; see the notes after them.", "structure": {"cell": {"a": 10.104, "b": 11.269, "c": 11.452, "alpha": 120.46, "beta": 97.65, "gamma": 107.41}, "sites": [["Te", "1a", 0, 0, 0], ["Te", "1a", -0.0047, 0.153, 0.4263], ["Te", "1a", 0.1257, 0.4311, 0.9734], ["Te", "1a", 0.1343, 0.7066, 0.5882], ["Te", "1a", 0.1198, 0.6983, 0.3438], ["Te", "1a", 0.2851, 1.0415, 0.3173], ["Te", "1a", 0.4146, 0.7624, 0.7158], ["Te", "1a", 0.3846, 0.4607, 0.3179], ["Te", "1a", 0.3763, 0.7765, 0.0582], ["Te", "1a", 0.4329, 0.4399, 0.0771], ["Te", "1a", 0.5309, 0.11, 0.9454], ["Te", "1a", 0.5588, 0.6309, 0.9238], ["Te", "1a", 0.5396, 1.0219, 0.6021], ["Te", "1a", 0.6796, 0.5469, 0.4618], ["Te", "1a", 0.6354, 0.2024, 0.509], ["Te", "1a", 0.7936, 0.4969, 0.7742], ["Te", "1a", 0.8077, 1.0284, 0.7023], ["Se", "1a", 0.0603, 0.3884, 0.162], ["Se", "1a", 0.0472, 0.8376, 0.0765], ["Se", "1a", 0.1651, 0.3909, 0.6632], ["Se", "1a", 0.1956, 1.0134, 0.5025], ["Se", "1a", 0.3015, 0.1434, 0.8802], ["Se", "1a", 0.3989, 0.4751, 0.6296], ["Se", "1a", 0.4883, 1.0718, 0.1423], ["Se", "1a", 0.5879, 0.7943, 0.2229], ["Se", "1a", 0.8163, 0.7974, 0.4898], ["Se", "1a", 0.7865, 1.033, 0.0893], ["Se", "1a", 0.8504, 0.424, 0.9423], ["Se", "1a", 0.897, 0.2784, 0.315]], "relaxed_in": "r²SCAN+rVV10", "before_relaxation": {"source": "a calculated one from the Alexandria database", "space_group": "P1", "cell": {"a": 10.848, "b": 11.355, "c": 11.588, "alpha": 117.1, "beta": 100.32, "gamma": 104.66}, "sites": [["Te", "1a", 0, 0, 0], ["Te", "1a", 0.0014, 0.0951, 0.3905], ["Te", "1a", 0.0594, 0.3916, 0.951], ["Te", "1a", 0.0723, 0.6628, 0.5486], ["Te", "1a", 0.0899, 0.6527, 0.3112], ["Te", "1a", 0.2833, 0.9781, 0.2734], ["Te", "1a", 0.3278, 0.7004, 0.6908], ["Te", "1a", 0.3289, 0.4034, 0.2861], ["Te", "1a", 0.3495, 0.7211, 0.0178], ["Te", "1a", 0.3648, 0.3836, 0.0467], ["Te", "1a", 0.4588, 0.041, 0.9013], ["Te", "1a", 0.4986, 0.5567, 0.8871], ["Te", "1a", 0.5048, 0.9439, 0.5741], ["Te", "1a", 0.5949, 0.4459, 0.4136], ["Te", "1a", 0.6193, 0.1182, 0.484], ["Te", "1a", 0.7052, 0.401, 0.716], ["Te", "1a", 0.7274, 0.898, 0.6831], ["Se", "1a", 0.0161, 0.353, 0.1455], ["Se", "1a", 0.067, 0.8203, 0.0456], ["Se", "1a", 0.1237, 0.3064, 0.6323], ["Se", "1a", 0.1896, 0.9575, 0.4561], ["Se", "1a", 0.2477, 0.0983, 0.8697], ["Se", "1a", 0.3309, 0.4324, 0.6134], ["Se", "1a", 0.4844, 0.9994, 0.105], ["Se", "1a", 0.5355, 0.7085, 0.1792], ["Se", "1a", 0.74, 0.6951, 0.4666], ["Se", "1a", 0.7868, 0.9945, 0.0721], ["Se", "1a", 0.8008, 0.3735, 0.9139], ["Se", "1a", 0.8639, 0.214, 0.2883]]}}, "values": {"formation_energy_eV_per_atom": 0.106, "energy_above_hull_meV_per_atom": 124, "cohesive_energy_eV_per_atom": 2.48, "band_gap_eV": 0.67, "gap_is_direct": false, "least_direct_gap_eV": 0.71, "density_g_per_cm3": 5.14, "volume_Å3_per_atom": 34.69, "magnetic_order": "none", "formation_energy_with_spin_orbit_eV_per_atom": 0.105, "band_gap_with_spin_orbit_eV": 0.58, "least_direct_gap_with_spin_orbit_eV": 0.63, "dimensions_of_bonding": 3, "is_polar": true, "nearest_neighbours_Å": {"Se–Se": 2.39, "Te–Se": 2.47, "Te–Te": 2.73}, "neighbours": {"Te1 and Te2": "2 Se at 2.47 to 2.63 Å (98 to 100° apart)", "Te3, Te9 and Te11": "2 Se at 2.53 to 2.74 Å and 1 Te at 2.91 to 3.13 Å", "Te4 and Te13": "2 Te at 2.73 to 2.76 Å (98 to 109° apart)", "Te5 and Te12": "1 Te at 2.73 to 2.91 Å and 2 Se at 2.81 to 2.87 Å", "Te6": "3 Se (1 at 2.54, 1 at 2.68 and 1 at 3.12 Å, the nearest two 102° apart) and 1 Te at 3.27 Å", "Te7 and Te10": "2 Te (1 at 2.73 to 2.77 and 1 at 3.10 to 3.13 Å) and 1 Se at 2.63 to 2.81 Å", "Te8": "2 Te at 2.77 and 2.81 Å (95° apart) and 1 Se at 3.16 Å", "Te14, Te16 and Te17": "1 Se at 2.51 to 2.57 Å and 1 Te at 2.76 to 2.85 Å (Se–Te–Te 100 to 105°)", "Te15": "3 Te (1 at 2.74, 1 at 2.85 and 1 at 3.27 Å, the nearest two 102° apart)", "Se1": "3 Te (1 at 2.56, 1 at 2.82 and 1 at 3.16 Å) and 1 Se at 3.01 Å", "Se2, Se4, Se5, Se9 and Se11": "2 Te at 2.51 to 2.82 Å (93 to 114° apart)", "Se3 and Se10": "1 Se at 2.39 to 2.43 Å and 1 Te at 2.47 to 2.55 Å (Se–Se–Te 105 to 106°)", "Se6": "1 Se at 2.43 Å and 2 Te at 2.81 Å", "Se7": "3 Te (1 at 2.57, 1 at 2.74 and 1 at 3.12 Å, the nearest two 116° apart)", "Se8": "2 Te at 2.54 and 2.87 Å (65° apart)", "Se12": "2 Se at 2.39 and 3.01 Å and 1 Te at 2.63 Å"}, "lowest_mixture_of_other_formulas": [{"formula": "Te2Se", "space_group": "C2", "share_of_atoms": 0.759, "formation_energy_eV_per_atom": -0.019, "structure_is_from": "our own calculations"}, {"formula": "TeSe2", "space_group": "C2", "share_of_atoms": 0.241, "formation_energy_eV_per_atom": -0.014, "structure_is_from": "the Materials Project"}], "energy_above_that_mixture_meV_per_atom": 124}, "notes_on_the_results": {"notes": ["DFT reaches this structure both by itself and after a learned potential has taken the relaxation's first steps. No distortion of lower symmetry was looked for, except any that an order of spins or orbitals brings, so the crystal may be unstable against one.", "With a gap as narrow as this crystal's, r²SCAN+rVV10 can put the wrong valley lowest, as it does in Ge.", "The crystal's relaxation moved far from the starting structure.", "Through their 1 to 3 Se, Te1 to Te3, Te5 to Te12, Te14, Te16 and Te17 each share corners with 0 to 4 Te (Te–Se–Te 65 to 148°).", "No moments survive from a start with parallel spins.", "The band gap is indirect, from a point near k = (0.16, 0.32, −0.27) to a point near k = (0.27, 0.28, −0.41). At their nearest, the two edges' k-points lie 0.11 Å⁻¹ apart. The least direct gap lies at a point near k = (0.16, 0.32, −0.33). Here k is in the reciprocal axes of the conventional cell."]}, "run_times": {"relaxation_and_ground_state": ["The learned potential PET-MAD, first guess at the structure, which DFT may not use (29 atoms): 16 s on 4 vCPUs (Intel Xeon).", "r²SCAN+rVV10 single point (29 atoms, 12 k-points, spin-polarised): 4 s on one H100 GPU.", "r²SCAN+rVV10 single point, 3 runs (29 atoms): from 35 s (18 k-points) to 2.0 min (48 k-points) on 4 vCPUs, summing to 4.5 min.", "r²SCAN+rVV10 relaxation, 2 runs (29 atoms): 9 s (8 k-points, 16 steps) and 13 s (3×3×3 k-mesh, 19 steps) on one H100 GPU.", "r²SCAN+rVV10 relaxation (29 atoms, 12 k-points, 2 steps): 43 s on 4 vCPUs (AMD EPYC 9R45).", "r²SCAN+rVV10 single point with band energies (29 atoms, 3×3×3 k-mesh, bands at 125 k-points): 2.2 min on 16 vCPUs (AMD EPYC).", "r²SCAN+rVV10 single point with band energies, 2 runs (29 atoms, 3×3×3 k-mesh): 4 s (bands at 30 k-points) and 5 s (bands at 53 k-points) on one H100 GPU.", "r²SCAN+rVV10+SOC single point with band energies (29 atoms, 18 k-points, bands at 14 k-points): 2.7 min on 16 vCPUs (AMD EPYC).", "Together these used 1.7 vCPU-hours and 35 s of an H100."]}}